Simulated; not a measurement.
{"formula": "HfAu2", "space_group": "I4/mmm", "property": "phonon spectrum", "method": {"name": "harmonic phonons by finite displacements in r²SCAN", "program": "The DFT code for the forces and phonopy 4.13 for the interpolation, with our own scripts for the force constants and sums", "known_error": "In our tests on crystals that r²SCAN makes magnetic metals, the highest optical frequency at Γ, without any longitudinal shift, was typically 4% from the measured one and at worst 19% (12 crystals), but it gave a stable ferromagnet (hcp Co) a large imaginary mode in two programs."}, "notes": ["The force constants are from frozen waves at 13 distinct wavevectors, on a superlattice that is at least 14 Å across.", "The electrons are smeared by 0.15 eV, which weakens any anomaly that comes from the Fermi surface.", "The sums over the modes are given whether or not the crystal survives to each temperature, and leave out anharmonicity, thermal expansion, the electrons' part and the spins' part.", "The k-points can move a metal's low modes far: in our tests a denser mesh raised one by half in one metal, and made a large imaginary one real in another.", "The spectrum is that of this magnetic state, and weak moments that the real metal lacks could hide an instability.", "An instability that the Fermi surface causes between the calculated wavevectors could be missed, as could a weak one to a uniform strain.", "The Debye temperature is that of a Debye spectrum with the same mean frequency, and can lie far from the usual one, which rests on the sound waves.", "The dispersion's lines are in the reciprocal axes of the conventional cell, and run from Γ up to the wave that doubles the primitive cell. A point with * is interpolated, which is least sure for the lowest branches, and can make a real mode imaginary.", "Wavevectors q are in the reciprocal axes of the conventional cell.", "The values leave out spin–orbit coupling."], "caution": "The crystal's structure or ground state is in some doubt; see the notes after the results.", "values": {"has_imaginary_modes": false, "highest_frequency_cm-1": 163, "optical_frequencies_at_gamma_cm-1": [93, 93, 106, 106, 138, 146], "frequencies_at_zone_boundary_cm-1": {"q = (1/2, 1/2, 0)": [40, 71, 79, 93, 122, 127, 129, 129, 152], "q = (0, 0, 1)": [47, 47, 80, 80, 106, 116, 119, 119, 146], "q = (1/2, 0, 1/2)": [75, 78, 80, 90, 92, 100, 117, 145, 163]}, "dispersion_cm-1": {"(ζ, 0, 0)": {"ζ = 0": [0, 0, 0, 93, 93, 106, 106, 138, 146], "ζ = 1/4*": [45, 53, 63, 85, 100, 104, 105, 147, 149], "ζ = 1/2": [76, 77, 82, 88, 89, 99, 118, 152, 160], "ζ = 3/4*": [57, 57, 72, 82, 106, 111, 118, 142, 148], "ζ = 1": [47, 47, 80, 80, 106, 116, 119, 119, 146]}, "(ζ, ζ, 0)": {"ζ = 0": [0, 0, 0, 93, 93, 106, 106, 138, 146], "ζ = 1/8*": [2, 31, 61, 87, 97, 100, 110, 145, 145], "ζ = 1/4": [17, 55, 74, 85, 112, 116, 118, 141, 149], "ζ = 3/8*": [33, 68, 76, 83, 122, 125, 134, 136, 146], "ζ = 1/2": [40, 71, 79, 93, 122, 127, 129, 129, 152]}, "(0, 0, ζ)": {"ζ = 0": [0, 0, 0, 93, 93, 106, 106, 138, 146], "ζ = 1/4*": [18, 18, 39, 89, 89, 109, 109, 133, 149], "ζ = 1/2": [33, 33, 73, 84, 84, 113, 113, 125, 150], "ζ = 3/4*": [43, 43, 81, 81, 97, 117, 117, 118, 148], "ζ = 1": [47, 47, 80, 80, 106, 116, 119, 119, 146]}}, "density_of_states": {"bin_width_cm-1": 10, "percent_of_modes": [0, 0, 1, 2, 4, 5, 6, 10, 11, 11, 12, 8, 4, 7, 10, 7, 1]}, "mean_frequency_cm-1": 101, "mean_frequency_by_element_cm-1": {"Hf": 112, "Au": 95}, "debye_temperature_of_the_mean_frequency_K": 193, "widest_gap_cm-1": 0, "zero_point_energy_meV_per_atom": 18.7, "vibrational_free_energy_meV_per_atom": {"50 K": 17, "100 K": 10, "200 K": -19, "298 K": -60, "600 K": -230, "1000 K": -517}, "vibrational_entropy_J_per_K_mol_atoms": {"50 K": 7.6, "100 K": 19.6, "200 K": 35.3, "298 K": 44.9, "600 K": 62.1, "1000 K": 74.8}, "isochoric_heat_capacity_J_per_K_mol_atoms": {"50 K": 13.2, "100 K": 20.8, "200 K": 23.8, "298 K": 24.4, "600 K": 24.8, "1000 K": 24.9}, "isochoric_specific_heat_at_298_K_J_per_g_K": 0.128, "mean_on_site_force_constant_N_per_m": {"Hf": 144, "Au": 117}, "rms_displacement_along_one_axis_at_298_K_Å": {"Hf": 0.085, "Au": 0.093}, "rms_displacement_along_one_axis_at_0_K_Å": {"Hf": 0.031, "Au": 0.033}, "rms_displacement_by_axis_at_298_K_Å": {"Hf": {"c": 0.064, "perpendicular to c": 0.093}, "Au": {"c": 0.07, "perpendicular to c": 0.103}}}, "structure": {"cell": {"a": 3.553, "c": 8.723}, "sites": [["Hf", "2a", 0, 0, 0], ["Au", "4e", 0, 0, 0.3325]], "relaxed_in": "r²SCAN", "starting_structure": "a calculated one from the Materials Project"}, "ground_state": {"method": "r²SCAN", "program": "dft", "energy_above_hull_meV_per_atom": 0, "magnetic_order": "ferromagnetic", "kind_of_order_is_decided_in_this_method": false}, "notes_on_the_results": {"notes": ["The zone's boundary is listed only where a wave doubles the cell. The softest mode there has 79% of its kinetic energy on Au and 21% on Hf, and moves the atoms mostly perpendicular to c. Au moves furthest.", "The spectrum has no gap wider than 6 cm⁻¹.", "The forces are those of its calculated ferromagnetic order at 0 K.", "The remaining notes are on the crystal's structure and ground state.", "The magnetic order is undecided, since the lowest states are too close to rank with confidence. DFT often gives a metal weak moments that the real one lacks, so this one's may not be real."]}, "run_times": {"this_property": ["r²SCAN single point (3 atoms, 16×16×16 k-mesh, spin-polarised): 32 s on 4 vCPUs (Intel Xeon).", "r²SCAN single point, 36 runs (spin-polarised): from 45 s (3 atoms, 16×16×16 k-mesh) to 11 min (12 atoms, 1,024 k-points) on 16 vCPUs, summing to 2.7 h.", "phonopy, phonon spectrum and thermal properties from given force constants (3 atoms): 2 s on 4 vCPUs (AMD EPYC).", "phonopy, phonon density of states from given force constants (3 atoms): 1 s on 4 vCPUs (AMD EPYC).", "phonopy, phonon dispersion from given force constants (3 atoms): 2 s on 4 vCPUs (AMD EPYC).", "Together these used 43 vCPU-hours."]}}